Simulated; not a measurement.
{"formula": "SrPd2Ga5", "space_group": "Immm", "property": "orbital make-up of the electronic states", "method": {"name": "r²SCAN, with Löwdin's projections of the states", "program": "our DFT code", "known_error": "In our tests on 61 crystals, our DFT code and VASP agreed within 0.05 eV on a centre and 1 point on a share nine times in ten, but another choice of orbitals often changes a share by 10 to 60% of itself, and typically moves a centre by 0.1 eV, or by 0.3 for an early metal's d and 0.7 for a metal's p."}, "notes": ["Our DFT code projects the states on free atoms' orbitals, made orthogonal by Löwdin's method, and our own script averages over energy, so counts and shares are approximate.", "A shell's centre is the mean energy of the middle 80% of its filled states, over all its element's atoms, and its marks are the means around their 10% and 90% points. Its count includes its share of the bonds, so a formally empty shell has one too.", "Energies are from the Fermi level, and states are counted down to −12 eV, or −17 for Ga 4s and Ga 4p. A shell may have gaps between its marks, so its centre is a mean and needn't be a level. Weight in a distant band can pull a mark far out, and the centre too.", "Densities of states are of both spins, and are converged to about 5%, except beside narrow peaks and in dips. Those at the Fermi level are averaged over about 0.1 eV, so beside a steep edge they take in its tail.", "The rest of the states lies in shells that aren't named, such as most elements' outer s, or in no orbital, as between the atoms. Most metals' empty p shells aren't projected on, so their neighbours' counts and shares take in part of that weight.", "The empty d shell of Sr is projected on for the shares, and not for the counts.", "The d shell of Sr is wide enough to take in part of the neighbours' states, so its weight at the Fermi level can be too high."], "values": {"filled_shells": {"Pd 4d": {"electrons_per_atom": 9.3, "centre_eV": -3.85, "lower_mark_eV": -5.4, "upper_mark_eV": -2.2}, "Ga 4s": {"electrons_per_atom": 1.1, "centre_eV": -6.34, "lower_mark_eV": -9.7, "upper_mark_eV": -1.7}, "Ga 4p": {"electrons_per_atom": 2.1, "centre_eV": -3.42, "lower_mark_eV": -8.1, "upper_mark_eV": -0.6}}, "states_at_the_fermi_level_per_eV_per_atom": 0.27, "mean_states_per_eV_per_atom_in_ranges_from_the_fermi_level": {"−1.5 to 0 eV": 0.4, "−0.3 to 0 eV": 0.32, "0 to 0.3 eV": 0.25, "0 to 1.5 eV": 0.29}, "shares_at_the_fermi_level_percent": {"Ga 4p": 58, "Pd 4d": 15, "Sr 4d": 11, "Ga 4s": 10, "the rest": 6}, "states_at_the_fermi_level_per_eV_per_atom_of_its_element": {"Sr 4d": 0.23, "Pd 4d": 0.16, "Ga 4s": 0.043, "Ga 4p": 0.25}}, "structure": {"cell": {"a": 4.122, "b": 7.212, "c": 10.105}, "sites": [["Sr", "2a", 0, 0, 0], ["Pd", "4j", 0.5, 0, 0.2617], ["Ga", "2d", 0.5, 0, 0.5], ["Ga", "8l", 0, 0.1911, 0.354]], "relaxed_in": "r²SCAN", "starting_structure": "a calculated one from the Alexandria database"}, "ground_state": {"method": "r²SCAN", "program": "our DFT code", "energy_above_hull_meV_per_atom": 37, "magnetic_order": "none"}, "notes_on_the_results": {"notes": ["Within 1.5 eV of the Fermi level the density of states, per eV and atom and averaged over about 0.1 eV, is highest (0.48) at −1.40 eV. Within 1.5 eV of the Fermi level it is lowest (0.25) at +0.15 eV."]}, "run_times": {"this_property": ["Our DFT code, r²SCAN single point with density of states, 2 runs (8 atoms, 10×10×10 k-mesh, 18×18×18 k-mesh for the density of states): 48 to 50 s each on 16 vCPUs (AMD EPYC).", "Of these, the runs added for the analysis of the shells (methods run: r²SCAN) used 13 vCPU-minutes.", "Of these, the runs added for the analysis of the Fermi level (methods run: r²SCAN) used 13 vCPU-minutes.", "A calculation may also rest on runs that weren't added for it."]}}